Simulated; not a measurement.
{"formula": "MgSb2S4", "space_group": "C2/m", "property": "relaxed structure and formation energy", "method": {"name": "r²SCAN+rVV10", "program": "dft", "known_error": "On crystals of molecules or chains in our tests, it missed measured formation enthalpies by 0.07 eV per atom and volumes by 3% on average. Its competing phases and elements may have used one too. Put on one zero, their energies agreed within 0.13 meV per atom in nine of ten, but about one magnetic run in fifty ended in another state."}, "notes": ["A learned potential took the relaxation's first steps, and DFT finished it. No distortion of lower symmetry was looked for, except any that an order of spins or orbitals brings, so the crystal may be unstable against one.", "The values with spin–orbit coupling rest on a further run, with no atom moved. All the others leave it out.", "The hull is built from a list of measured and predicted phases of these elements, in the same method. Most of those were relaxed by a learned potential and then loosely by DFT, which in a few left the potential's cell as it was.", "A label such as S1 counts that element's sites, in the structure's order.", "The formation energy is relative to hcp Mg, rhombohedral Sb and orthorhombic S₈.", "Our list of phases has no other structure of this formula, so none was compared.", "The gap in r²SCAN+rVV10 is typically 20 to 30% too narrow, by our tests."], "values": {"formation_energy_eV_per_atom": -0.705, "energy_above_hull_meV_per_atom": 9, "cohesive_energy_eV_per_atom": 3.52, "band_gap_eV": 1.48, "gap_is_direct": false, "least_direct_gap_eV": 1.99, "density_g_per_cm3": 3.64, "volume_Å3_per_atom": 25.81, "magnetic_order": "none", "formation_energy_with_spin_orbit_eV_per_atom": -0.698, "band_gap_with_spin_orbit_eV": 1.45, "least_direct_gap_with_spin_orbit_eV": 1.96, "dimensions_of_bonding": 1, "is_polar": false, "nearest_neighbours_Å": {"Sb–S": 2.47, "Mg–S": 2.58}, "neighbours": {"Mg": "6 S (2 at 2.58 and 4 at 2.59 Å) [MgS₆ octahedron, angles 86 to 94°]", "Sb": "5 S (1 at 2.47, 2 at 2.57 and 2 at 3.07 Å) [1 more S at 3.39 Å]", "S1": "2 Sb at 2.57 Å and 1 Mg at 2.58 Å", "S2": "3 Sb (1 at 2.47 and 2 at 3.07 Å) and 2 Mg at 2.59 Å"}, "shortest_distances_of_other_pairs_Å": {"Mg–Sb": 3.67, "Mg–Mg": 3.79, "Sb–Sb": 3.79}, "lowest_mixture_of_other_formulas": [{"formula": "Sb2S3", "space_group": "Pnma", "share_of_atoms": 0.714, "formation_energy_eV_per_atom": -0.319, "structure_is_from": "the Materials Project"}, {"formula": "MgS", "space_group": "Fm-3m", "share_of_atoms": 0.286, "formation_energy_eV_per_atom": -1.699, "structure_is_from": "the Materials Project"}], "energy_above_that_mixture_meV_per_atom": 9}, "structure": {"cell": {"a": 12.53, "b": 3.787, "c": 8.035, "beta": 108.56}, "sites": [["Mg", "2a", 0, 0, 0], ["Sb", "4i", 0.2471, 0, 0.7596], ["S", "4i", 0.1374, 0, 0.3163], ["S", "4i", 0.377, 0, 0.0636]], "relaxed_in": "r²SCAN+rVV10", "before_relaxation": {"source": "a guess, made by putting other elements into another crystal's structure, and relaxing or resizing it with learned potentials", "space_group": "C2/m", "cell": {"a": 12.696, "b": 3.806, "c": 8.192, "beta": 108.55}, "sites": [["Mg", "2a", 0, 0, 0], ["Sb", "4i", 0.2497, 0, 0.7647], ["S", "4i", 0.1379, 0, 0.3115], ["S", "4i", 0.3777, 0, 0.0629]]}}, "notes_on_the_results": {"notes": ["Through its 6 S, Mg shares edges with 2 Mg and 6 Sb, and corners with 4 Sb. Through its 5 S, Sb shares edges with 3 Mg and 4 Sb, and corners with 2 Mg.", "The strongest bonds, judged by their lengths, form chains, and the shortest contact between those is Sb–S at 3.07 Å.", "The relaxed crystal is itself among the listed phases, one built by analogy with a form of CdSb₂S₄.", "No moments survive from a start with parallel spins.", "The band gap is indirect, from the zone-boundary point k = (0, 0, 0.5) to the zone-boundary point k = (1, 0, 0). The least direct gap lies at the zone-boundary point k = (1, 0, 0). Here k is in the reciprocal axes of the conventional cell."]}, "run_times": {"relaxation_and_ground_state": ["The learned potential PET-MAD, first guess at the structure, which DFT may not use (7 atoms): 12 s on 4 vCPUs (Intel Xeon).", "r²SCAN+rVV10 single point, 2 runs (7 atoms): 5 s (36 k-points) and 9 s (60 k-points, spin-polarised) on 4 vCPUs (AMD EPYC).", "r²SCAN+rVV10 relaxation (7 atoms, 60 k-points, 11 steps): 20 s on 4 vCPUs (Intel Xeon).", "r²SCAN+rVV10 relaxation (7 atoms, 225 k-points, 2 steps): 6 s on 16 vCPUs (AMD EPYC).", "r²SCAN+rVV10 single point with band energies, 2 runs (7 atoms, 60 k-points): 7 s (bands at 21 k-points) and 10 s (bands at 88 k-points) on 4 vCPUs (AMD EPYC).", "r²SCAN+rVV10+SOC single point with band energies (7 atoms, 36 k-points, bands at 12 k-points): 5 s on 16 vCPUs (AMD EPYC).", "Together these used 7.1 vCPU-minutes."]}}